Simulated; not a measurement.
{"formula": "Eu2TeBr2", "space_group": "R-3m", "property": "effective masses", "method": {"name": "r²SCAN+rVV10 without spin–orbit coupling or phonons, as the bare bands' conductivity masses, averaged over each edge's carriers at 300 K", "program": "The DFT code and BoltzTraP2 26.3.1", "known_error": "We have no test on magnets or on bands as narrow as its holes', whose masses depend strongly on the functional, and whose real carriers often hop as small polarons."}, "notes": ["A carrier's mass is the harmonic mean over directions.", "The distance to the next band is the least at one k-point, among the states within 0.1 eV of the edge.", "A density-of-states mass is that of one band with both spins which would hold as many carriers.", "Spin–orbit coupling on its heavy atoms can change the masses markedly.", "Spin–orbit coupling splits a degenerate valence top, and can make the holes' density-of-states mass lighter.", "The moments are held in their order, which a real crystal may have lost at 300 K. Another order, even of nearly the same energy, can halve or double a heavy mass.", "Values are capped at 50 mₑ. A heavier mass is only rough, and the interpolation's noise can make it far too light.", "r²SCAN+rVV10 puts europium's filled 4f states too high, so the holes here may be theirs where a real crystal's aren't.", "Coordinates of k are in the reciprocal axes of the conventional cell.", "The remaining notes are on the crystal's structure and ground state.", "r²SCAN can make the volume of a compound of divalent Eu 5% too small.", "r²SCAN puts europium's filled 4f states too high, so the real gap may be much wider than r²SCAN's.", "The ground state's two gaps alone don't show whether spin–orbit coupling has inverted the bands.", "With spin–orbit coupling a gap in r²SCAN+rVV10 is usually too narrow, unless the bands are inverted, so it needn't be nearer the real one than the gap without.", "r²SCAN+rVV10 can choose the wrong magnetic order, or give one to a crystal that really has none."], "caution": "Some of these results are doubtful; see the notes after them.", "structure": {"cell": {"a": 4.531, "c": 29.632}, "sites": [["Eu", "6c", 0, 0, 0.3987], ["Te", "3a", 0, 0, 0], ["Br", "6c", 0, 0, 0.2168]], "relaxed_in": "r²SCAN+rVV10", "starting_structure": "a calculated one from the Alexandria database"}, "values": {"electron_mass_mₑ": 0.55, "electron_masses_by_direction_mₑ": {"in the ab plane": 0.42, "along c": 1.5}, "electron_density_of_states_mass_mₑ": 0.98, "effective_density_of_conduction_states_at_300_K_per_cm3": 2.4e+19, "conduction_bottom_at": "zone-boundary point k = (0, 0.5, 1)", "distance_to_the_next_conduction_band_of_its_spin_eV": 1.3, "distance_to_the_conduction_bottom_of_the_other_spin_eV": 0.45, "hole_mass_mₑ": 6.6, "hole_masses_by_direction_mₑ": {"in the ab plane": 4.5, "along c": "over 50"}, "hole_density_of_states_mass_mₑ": 6.1, "effective_density_of_valence_states_at_300_K_per_cm3": 3.8e+20, "valence_top_at": "Γ", "distance_to_the_next_valence_band_of_its_spin_eV": 0.0, "distance_to_the_valence_top_of_the_other_spin_eV": 2.25}, "ground_state": {"method": "r²SCAN+rVV10", "program": "dft", "energy_above_hull_meV_per_atom": 47, "magnetic_order": "ferromagnetic", "kind_of_order_is_decided_in_this_method": false}, "notes_on_the_results": {"notes": ["Holes, whose edge lies at Γ: 4.52 mₑ in the ab plane and 78 along c, with a harmonic mean of 6.58. Their density-of-states mass, that of one band with both spins which would hold as many carriers as all their valleys do, is 6.12 mₑ. Two bands of one spin meet at the edge, to within 5 meV. The other spin's edge lies about 2.25 eV lower.", "The gap of these bands, 0.45 eV, is well under HSE06's, 2.12, so their edges may be other states than the real ones, or have other shapes.", "The remaining notes are on the crystal's structure and ground state.", "The magnetic order is undecided, since the lowest states are too close to rank with confidence.", "The gap depends on the order: in r²SCAN+rVV10 and on the same k-points, another state, with opposed spins and no net moment, has a gap that is 0.07 eV wider."]}, "run_times": {"this_property": ["r²SCAN+rVV10 single point with band energies, 6 runs (5 atoms, 256 k-points, spin-polarised): from 8 s (bands at 48 k-points) to 29 s (bands at 255 k-points) on 16 vCPUs (Intel Xeon), summing to 2.1 min.", "BoltzTraP2, band interpolation and Boltzmann transport (5 atoms, 16 bands, 710 irreducible k-points): 54 s on 4 vCPUs (AMD EPYC).", "Together these used 37 vCPU-minutes."]}}